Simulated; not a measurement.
{"formula": "CuAl2", "space_group": "I4/mcm", "property": "core-level shift in X-ray photoemission", "of": {"line": "Cu 2p", "reference": "copper, in space group 225"}, "method": {"name": "r²SCAN without spin–orbit coupling, with a core electron lifted to the Fermi level on one atom in a supercell of 24 atoms, and the valence electrons relaxed (ΔSCF). Our own script subtracts the reference crystal's result", "program": "VASP 6.6.1", "known_error": "In our tests on 43 lines of metals it missed the measured shifts by 0.3 eV on average, and Pd's and Pt's in intermetallics were about 0.6 too high."}, "notes": ["A positive shift is a higher binding energy than the reference's. The initial-state part is from the level's depth in the ground state, and the screening part is positive where the hole is screened less well than in the reference. Satellites, vibrations and surfaces are left out.", "The level's depth is from the crystal's own cell, and the screening part from two runs of the supercell with the same settings, with the hole and without. There the hole's atom is a species of its own, and the others may have softer PAW files.", "The reference was calculated at its measured structure.", "The remaining notes are on the crystal's structure and ground state.", "A real form can lie above another if it is made at high pressure or temperature. DFT can also misrank two forms, as r²SCAN puts rutile above anatase, and hcp Co above bcc."], "structure": {"cell": {"a": 5.997, "c": 4.805}, "sites": [["Cu", "4a", 0, 0, 0.25], ["Al", "8h", 0.1594, 0.6594, 0]], "relaxed_in": "r²SCAN", "starting_structure": "a measured one from the Crystallography Open Database"}, "values": {"binding_energy_from_the_fermi_level_eV": 934.07, "binding_energy_shift_eV": 1.37, "initial_state_part_eV": 1.51, "screening_part_eV": -0.14, "counted_from": "the Fermi level", "reference_counted_from": "the Fermi level"}, "ground_state": {"method": "r²SCAN", "program": "our DFT code", "energy_above_hull_meV_per_atom": 52, "magnetic_order": "none"}, "notes_on_the_results": {"notes": ["The remaining notes are on the crystal's structure and ground state.", "The crystal lies 52 meV per atom above another structure of this formula, one from the Materials Project in space group Fm-3m."]}, "run_times": {"this_property": ["VASP, r²SCAN ground state with its core levels, 2 runs: 18 s (1 atom, 26×26×26 k-mesh) and 33 s (6 atoms, 10×10×10 k-mesh) on 16 vCPUs (AMD EPYC).", "VASP, r²SCAN ΔSCF core-level binding energy from a ground state and a core-hole run, 2 runs (4×4×4 k-mesh): 88 s (24 atoms) and 3.9 min (27 atoms) on 16 vCPUs (AMD EPYC).", "Together these used 1.7 vCPU-hours.", "Its runs, timed or not, include those on its reference."]}}